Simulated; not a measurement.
{"formula": "BaLa2PtO5", "space_group": "P4/mbm", "property": "point defect", "of": {"defect": "Zr on La's site"}, "method": {"name": "HSE06 supercell at one k-point, with the atoms held where r²SCAN left them after a search in PBEsol, and corrected for its size", "program": "VASP 6.6.1, with our DFT code for the band gap and the permittivities, and pydefect 0.10.1 for the correction", "known_error": "Twenty donors' levels were 0.13 eV from measured ones on average, but the eight deeper than 0.1 eV were 0.3 off and the worst 1.2."}, "notes": ["Charges from +1 to −3 were calculated, in a supercell of 72 atoms whose images lie 11.4 Å apart. There, at one mean-value k-point, away from Γ, VASP relaxed 19 defect structures with PBEsol, and then, with r²SCAN, the best at each charge that the defect held. A relaxation stops, often at its first step in the second functional, once it is predicted to gain under 4 meV more in the first or 8 meV in the second, and that gain is counted. One that runs out of steps may have up to 50 meV left. The size correction (after Kumagai and Oba) uses a static permittivity of 27 to 31 by axis.", "Where Zr has a partly filled d or f shell, its levels are less sure, since its structures and spins come from semilocal functionals, and a hybrid too can misplace such a shell. Much of the conduction-band bottom lies on La, whose 4f levels r²SCAN misplaces, so the defect's levels are less sure than usual.", "Each charge's spin was chosen at a k-point that splits degenerate levels, and in PBEsol unless another came close there, so a higher one may be the true one. Only the nearest neighbours are listed, so longer bonds may be left out.", "The remaining notes are on the crystal's structure and ground state.", "In our tests on compounds of Rh, Ir, Pd, Pt or Au with oxygen or a halogen, the gap in r²SCAN was typically 30 to 50% narrower than HSE06's, which may itself be too wide.", "With spin–orbit coupling a gap in r²SCAN is usually too narrow, so it needn't be nearer the real one than the gap without."], "caution": "Some of these results are doubtful; see the notes after them.", "structure": {"cell": {"a": 6.908, "c": 5.945}, "sites": [["Ba", "2a", 0, 0, 0], ["La", "4h", 0.1753, 0.6753, 0.5], ["Pt", "2d", 0, 0.5, 0], ["O", "2b", 0, 0, 0.5], ["O", "8k", 0.3586, 0.8586, 0.2464]], "relaxed_in": "r²SCAN", "starting_structure": "a measured one from the Crystallography Open Database"}, "values": {"host_band_gap_eV": 3.67, "stable_charges": [1, -1, -3], "further_charges_may_be_stable": true, "transition_levels": [{"charges": "+1/-1", "above_valence_band_eV": 2.74, "below_conduction_band_eV": 0.93}, {"charges": "-1/-3", "above_valence_band_eV": 2.9, "below_conduction_band_eV": 0.77}]}, "ground_state": {"method": "r²SCAN", "program": "our DFT code", "energy_above_hull_meV_per_atom": 0, "magnetic_order": "none"}, "notes_on_the_results": {"notes": ["VASP then ran HSE06 on five of the defect's structures and on the perfect cell, with the atoms held. Those are the states that were stable in r²SCAN or might become so, with any other spin that lay lowest in PBEsol but that neither of the two could hold, and the hybrid hasn't tested any other charge. The valence-band top is the perfect cell's highest level, moved by r²SCAN's step from its k-point to the true top, and the gap of 3.7 eV is HSE06's by our DFT code. These values leave out spin–orbit coupling, which narrows the ground state's gap by 0.14 eV.", "As the Fermi level rises through the gap, the defect's charge goes from +1 to −1, then −3. (+1/−1) lies 2.74 eV above the valence-band top and 0.93 eV below the conduction-band bottom. It takes more than one electron at once, but there the charge 0 lies 0.04 eV higher, so near that a negative U isn't shown. (−1/−3) lies 2.90 eV above the valence-band top and 0.77 eV below the conduction-band bottom. It takes more than one electron at once (negative U), and there the charge −2 lies 0.17 eV higher.", "Counting from the valence-band top, the study from r²SCAN's energies, in the same gap, has (+1/−1) at 2.74 eV; (−1/−3) at 2.87 eV.", "At a charge of +1, it has 8 O at 2.13 to 2.43 Å, where La had 8 O at 2.34 to 2.67 Å. At a charge of −1, it has 6 O at 1.94 to 2.38 Å, where La had 8 O at 2.34 to 2.67 Å (of which 2 O are now 3.09 to 3.32 Å away), and lies 0.5 Å off the site. At a charge of −3, it has 6 O at 1.96 to 2.42 Å, where La had 8 O at 2.34 to 2.67 Å (of which 2 O are now 3.19 to 3.62 Å away), and lies 0.6 Å off the site, and 4 O atoms have moved 0.6 to 0.7 Å off their sites.", "In the study in r²SCAN, the last electron at a charge of −3 is bound hardly more deeply, if at all, than one that traps itself in the perfect crystal, which gains 0.69 eV with its self-interaction avoided. So it may belong or pass to the host, and that charge may not be stable. In such a compound of Pt, HSE06's gap may be too wide as well as too narrow, and the levels' depths err with it."]}, "run_times": {"this_property": ["Our DFT code, r²SCAN single point (18 atoms, 36 k-points): 10 s on 4 vCPUs (AMD EPYC).", "Our DFT code, HSE06 single point with band energies (18 atoms, 36 k-points, bands at 4 k-points): 2.1 min on 16 vCPUs (AMD EPYC).", "Our DFT code, r²SCAN single point with band energies (18 atoms, 5×5×5 k-mesh, bands at 4 k-points): 15 s on 4 vCPUs (AMD EPYC).", "Our DFT code, r²SCAN DFPT Γ-point phonons, permittivity and Born charges with their ground state (18 atoms, 36 k-points, further k-points of its own for the field's response): 43 s on 16 vCPUs (AMD EPYC).", "pydefect, finite-size charge corrections, 24 runs: 2 to 3 s each on 4 vCPUs (AMD EPYC), summing to 51 s.", "Its runs, timed or not, include those on the perfect crystal, and the semilocal search for the defect's structures."]}}